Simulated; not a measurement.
{"formula": "Y6In2CO", "space_group": "Fm-3m", "property": "relaxed structure and formation energy", "method": {"name": "r²SCAN", "program": "dft", "known_error": "On alloys and other crystals with few anions or none in our tests, it missed measured formation enthalpies by 0.05 eV per atom and volumes by 1.5% on average. Its competing phases and elements may have used one too. Put on one zero, their energies agreed within 0.13 meV per atom in nine of ten, but about one magnetic run in fifty ended in another state."}, "notes": ["A learned potential took the relaxation's first steps, and DFT finished it. No distortion of lower symmetry was looked for, except any that an order of spins or orbitals brings, so the crystal may be unstable against one.", "The hull is built from a list of measured and predicted phases of these elements, in the same method. Most of those were relaxed by a learned potential and then loosely by DFT, which in a few left the potential's cell as it was.", "In our tests the cohesive energies of 22 transition metals missed by 0.4 eV per atom on average, and a compound carries its elements' errors in proportion.", "The states at the Fermi level are averaged over about 0.1 eV.", "Our list of phases has no other structure of this formula, so none was compared."], "structure": {"cell": {"a": 9.682}, "sites": [["Y", "24e", 0.2486, 0, 0], ["In", "8c", 0.25, 0.25, 0.25], ["C", "4a", 0, 0, 0], ["O", "4b", 0.5, 0.5, 0.5]], "relaxed_in": "r²SCAN", "before_relaxation": {"source": "a calculated one from the Alexandria database", "space_group": "Fm-3m", "cell": {"a": 9.724}, "sites": [["Y", "24e", 0.2483, 0, 0], ["In", "8c", 0.25, 0.25, 0.25], ["C", "4a", 0, 0, 0], ["O", "4b", 0.5, 0.5, 0.5]]}}, "values": {"formation_energy_eV_per_atom": -1.178, "energy_above_hull_meV_per_atom": 0, "cohesive_energy_eV_per_atom": 5.18, "band_gap_eV": 0.0, "states_at_fermi_level_per_eV_per_atom": 0.41, "unenhanced_sommerfeld_coefficient_mJ_per_K2_per_mol_of_atoms": 0.96, "density_g_per_cm3": 5.79, "volume_Å3_per_atom": 22.69, "magnetic_order": "none", "dimensions_of_bonding": 3, "is_polar": false, "nearest_neighbours_Å": {"Y–C": 2.41, "Y–O": 2.43, "Y–In": 3.42}, "neighbours": {"Y": "1 C at 2.41 Å, 1 O at 2.43 Å (C–Y–O 180°), 8 Y (4 at 3.40 and 4 at 3.44 Å) and 4 In at 3.42 Å", "In": "12 Y at 3.42 Å [cuboctahedron]", "C": "6 Y at 2.41 Å [CY₆ octahedron]", "O": "6 Y at 2.43 Å [OY₆ octahedron]"}, "lowest_mixture_of_other_formulas": [{"formula": "Y3InC", "space_group": "Pm-3m", "share_of_atoms": 0.5, "formation_energy_eV_per_atom": -0.691, "structure_is_from": "the Materials Project"}, {"formula": "Y2In", "space_group": "P6_3/mmc", "share_of_atoms": 0.3, "formation_energy_eV_per_atom": -0.495, "structure_is_from": "the Materials Project"}, {"formula": "Y2O3", "space_group": "Ia-3", "share_of_atoms": 0.167, "formation_energy_eV_per_atom": -3.871, "structure_is_from": "the Materials Project"}, {"formula": "Y", "share_of_atoms": 0.033}], "energy_above_that_mixture_meV_per_atom": -39}, "notes_on_the_results": {"notes": ["The formation energy is relative to hcp Y (ferromagnetic in r²SCAN, unlike the real metal; the moments lower that metal by about 40 meV per Y atom), tetragonal In, graphite and O₂ molecules.", "The relaxed crystal is itself among the listed phases, one from Alexandria.", "No lower state came from starting with parallel spins. The first, coarse run had moments, which died in the relaxation."]}, "run_times": {"relaxation_and_ground_state": ["The learned potential PET-MAD, first guess at the structure, which DFT may not use (10 atoms): 16 s on 4 vCPUs (Intel Xeon).", "r²SCAN single point, 5 runs (10 atoms): from 6 s (5×5×5 k-mesh, light settings) to 15 s (4×4×4 k-mesh, spin-polarised) on 4 vCPUs (AMD EPYC), summing to 54 s.", "r²SCAN relaxation, 2 runs (10 atoms, 6×6×6 k-mesh, spin-polarised, 5 steps): 12 to 19 s each on 16 vCPUs (AMD EPYC).", "r²SCAN single point with band energies (10 atoms, 6×6×6 k-mesh, bands at 45 k-points): 15 s on 4 vCPUs (AMD EPYC).", "Together these used 14 vCPU-minutes."]}}